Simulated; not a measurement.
{"formula": "LaSc2Ag2Sn2", "space_group": "R-3m", "property": "Mössbauer parameters", "of": {"nucleus": "119Sn"}, "method": {"name": "r²SCAN", "program": "dft", "known_error": "In our tests its isomer shifts missed 27 measured ones by 0.12 mm/s on average, and its splittings were typically a quarter off, and too large for tin(II)."}, "notes": ["The parameters are for atoms at rest. Velocities are for the γ ray of 23.87 keV. The splitting has the sign of eQVzz, for the excited level's tabulated quadrupole moment Q of −132 mb (Stone, IAEA, INDC(NDS)-0833, 2021).", "The isomer shift is against CaSnO₃ or SnO₂, from the density at the nucleus by a straight line that is fitted to the measured shifts of 27 sites. How well it ranks similar crystals hasn't been tested.", "Spin–orbit coupling is left out, which can move the gradients at and beside Sn. In our tests it moved some heavy elements' by next to nothing, and Bi's in Bi₂Se₃ by over half."], "structure": {"cell": {"a": 4.732, "c": 25.979}, "sites": [["La", "3a", 0, 0, 0], ["Sc", "6c", 0, 0, 0.1369], ["Ag", "6c", 0, 0, 0.4444], ["Sn", "6c", 0, 0, 0.2574]], "relaxed_in": "r²SCAN", "starting_structure": "a calculated one from the Alexandria database"}, "values": {"sites": {"Sn": {"isomer_shift_mm_per_s": 1.77, "quadrupole_splitting_mm_per_s": 0.68, "Vzz_1e21_V_per_m2": -8.17, "asymmetry": 0, "Vzz_axis": "along c (towards a neighbouring Sc)"}}}, "ground_state": {"method": "r²SCAN", "program": "dft", "energy_above_hull_meV_per_atom": 87, "magnetic_order": "none"}, "notes_on_the_results": {"notes": ["By Löwdin's projections, Sn's valence shell holds 1.45 s and 3.43 p electrons, of which the p orbital along the axis of Vzz holds 1.18 electrons, and the two across it 1.12 each on average. These counts move charge from anions to cations, so they compare only between sites with like neighbours, and to about 0.03 electron. In our tests an imbalance of under 0.2 electron followed the gradient poorly. In a few test crystals an s electron was worth about +3.6 mm/s of shift, and a p electron −0.4."]}, "run_times": {"this_property": ["r²SCAN single point with electric field gradients (7 atoms, 2,916 k-points): 18 s on 16 vCPUs (Intel Xeon).", "r²SCAN single point with electric field gradients (7 atoms, 1,323 k-points): 20 s on 4 vCPUs (AMD EPYC).", "r²SCAN single point (7 atoms, 578 k-points): 18 s on 4 vCPUs (AMD EPYC).", "Together these used 7.3 vCPU-minutes."]}}